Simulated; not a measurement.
{"formula": "Na3LaCe2S6", "space_group": "C2/m", "property": "magnetic ordering temperature, exchange couplings and magnons", "method": {"name": "r²SCAN+rVV10 fit to collinear orders' energies, with a classical Monte Carlo", "program": "The DFT code and UppASD 6.0.2", "known_error": "Our tests had too few crystals with such spins to give its error."}, "notes": ["These values belong to the calculated collinear order, which may well not be the real one, and another order would have others.", "The couplings are from the energies of collinear orders, with the relaxed crystal held. 19 runs were made, in cells of up to 24 atoms. The k-meshes have 32 to 80 points.", "The Curie–Weiss temperature is much rougher than an ordering temperature, and can have the wrong sign where couplings compete.", "With the same couplings, quantum spins S would have mean-field and Curie–Weiss temperatures (S + 1)/S times as large as these classical ones.", "The remaining notes are on the crystal's structure and ground state.", "r²SCAN leaves the 4f electron of trivalent Ce at the Fermi level, which can make an insulator a metal. A partly filled 4f shell has several states in r²SCAN, and a calculation can end in one that is up to 0.1 eV per atom above the lowest.", "Beside the open 4f shell of trivalent Ce, Eu or Yb, the gap in r²SCAN+rVV10 usually opens at the 4f levels, and was 4 to 8 times too narrow in our tests on five oxides.", "r²SCAN+rVV10 can choose the wrong magnetic order, or give one to a crystal that really has none."], "caution": "Some of these results are doubtful; see the notes after them.", "values": {"curie_temperature_K": null}, "structure": {"cell": {"a": 7.224, "b": 12.513, "c": 6.979, "beta": 110.18}, "sites": [["Na", "2a", 0, 0, 0], ["Na", "4g", 0, 0.3327, 0], ["La", "2d", 0, 0.5, 0.5], ["Ce", "4h", 0, 0.1666, 0.5], ["S", "4i", 0.2432, 0, 0.7384], ["S", "8j", 0.2474, 0.3319, 0.7376]], "relaxed_in": "r²SCAN+rVV10", "starting_structure": "a calculated one from the Alexandria database"}, "ground_state": {"method": "r²SCAN+rVV10", "program": "dft", "energy_above_hull_meV_per_atom": 0, "magnetic_order": "ferromagnetic", "kind_of_order_is_decided_in_this_method": false}, "notes_on_the_results": {"notes": ["Those differ slightly, which adds to the error of any difference between the runs, and can by itself fail a check.", "Because of the f moments of Ce, none of the figures below is given as a value.", "They are fitted to E = −Σ J e·e over pairs of unit vectors, so a positive J favours parallel spins. There are 9 couplings, out to 8.3 Å, which take in those of longer bonds. Of the couplings, 6 are too small to tell from none, and taken as none. The fit has no separate term for one bond within that reach, at 8.34 Å, so its coupling is either missing or taken in by others. The fit misses the energies by 0.03 meV per spin, where those energies span 0.56 meV per spin. With only 7 of the couplings it misses by 0.03, so the others may be standing in for something else, and the results are rough. The spins are Ce 1.0 μB, by the orders' net moments. Spin–orbit coupling is left out, and the functional describes the f moments of Ce badly, so what follows may be far from the truth.", "The chief couplings in meV, each with the first atom's number of such neighbours: Ce–Ce +0.12 (2 at 4.17 Å), +0.07 (4 at 7.22 Å), −0.02 (2 at 8.34 Å).", "All of one atom's couplings add up to: Ce +0.50 meV.", "In the model this order is stable against every small turn, so no spiral, canting or other order lies lower.", "In a classical Monte Carlo (UppASD) it orders at 0.96 K, against 1.9 K in mean field. In one direction its order has next to no stiffness, since its layers or chains are hardly coupled or since couplings cancel, and a lone layer or chain of such spins never quite orders. So the Monte Carlo's figure is only an estimate: the temperature at which the order spreads across the finite sample that was simulated, or across one of its layers. Whether and where the real crystal orders would depend on its anisotropy and on quantum fluctuations, which are left out. The Curie–Weiss temperature is +1.9 K for these classical spins.", "Magnons, by UppASD's linear spin-wave theory without anisotropy: their band is 2.2 meV wide, and some spins twist almost freely, at least in one direction, so no stiffness is given for the long waves.", "The remaining notes are on the crystal's structure and ground state.", "The magnetic order is undecided, since the lowest states are too close to rank with confidence.", "The gap depends on the order: in r²SCAN+rVV10 and on the same k-points, another state, with opposed spins and no net moment, has a gap that is 0.12 eV wider."]}, "run_times": {"this_property": ["r²SCAN+rVV10 single point, 12 runs (spin-polarised): from 11 s (24 atoms, 45 k-points) to 70 s (24 atoms, 32 k-points) on 16 vCPUs, summing to 6.2 min.", "r²SCAN+rVV10 single point, 7 runs (spin-polarised): from 30 s (12 atoms, 80 k-points) to 1.7 min (24 atoms, 36 k-points) on 16 vCPUs, summing to 7.3 min.", "UppASD, classical Heisenberg Monte Carlo temperature scan with the model's ground state and spin waves (2 spins and 8 couplings per cell, supercells of some thousands of spins): 25 s on 16 vCPUs (AMD EPYC).", "Together these used 3.7 vCPU-hours."]}}